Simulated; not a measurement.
{"material": "amorphous SiO₂/largely crystalline HfO₂ with an oxide layer of 50% La and 50% Zr", "family": "dipole layers between amorphous silica and largely crystalline hafnia", "design": {"dopant": "Zr", "codopant": "La", "share": 50}, "added_cations_1e14_per_cm2": {"La": 3.63, "Zr": 3.63}, "method": "Learned potentials made this structure. NEP89 quenched the two films, and PET-MAD relaxed them, and then, with every mass set to 25 u, melted the middle of the stack at 5000 K, held it at 3200 K for 4.5 ps, cooled it to 1400 K in 9 ps and then to 100 K, and relaxed it. r²SCAN at 500 eV (PAW, Γ point, dipole correction) then relaxed it for up to 12 steps, towards 0.12 eV/Å. Atoms tagged 0 stayed where the potentials put them, and those tagged 2 moved as one body. The undoped stacks' and crystalline oxides' values were calculated beforehand in the DFT code, with the same PAW files. A threshold shift is the vacuum step of a blank, which is the same stack with a layer of HfO₂, less this stack's.", "check_against_measurements": "This method missed its check: for six elements, differences between mean shifts were 0.32 V off, where 0.25 was allowed and predicting no change gives 0.44. That supports a large change's direction, and not its size. The other quantities are unchecked. No measured shift was compared for Zr.", "limits": "There is no silicon channel, gate metal or fixed charge, and the layer was put at the interface by hand. The potentials have no explicit long-range electrostatics. PET-MAD's energies favour large dipoles more than r²SCAN's do, so it probably exaggerates differences between layers. The slab's free faces can set its gap. The melt's height is fixed by an assumed volume for each oxide, which the added thickness mostly repeats.", "note": "This is one small glass. Its step scatters from glass to glass by 0.6 to 1.2 V, depending on the layer, so only the mean of many is a prediction. A state's shares are as the DFT code divides it among the atoms, and another division would give other shares.", "zero_of_the_shifts": "The blank only adds HfO₂ to HfO₂, which should shift nothing, yet its vacuum step lies 0.26 ± 0.05 V from that of the stack with no layer, for an unknown cause. So the zero of these shifts is unsure by about that much, and those from the blank were mostly more negative than the measured ones.", "threshold_shift_of_all_cells_V": {"mean": -0.437, "standard_error": 0.067, "cells": 128, "mean_from_the_stack_with_no_layer": -0.173}, "r2SCAN": {"vacuum_step_hafnia_less_silica_eV": -1.838, "slab_gap_eV": 4.142, "highest_filled_state_shares": {"O": 0.95, "Si": 0.0, "Hf": 0.03, "Zr": 0.01, "La": 0.01}, "lowest_empty_state_shares": {"O": 0.45, "Si": 0.01, "Hf": 0.46, "Zr": 0.01, "La": 0.07}, "threshold_shift_V": 0.499, "largest_force_left_eV_per_angstrom": 0.058, "dopants": {"La": {"effective_coordination_number": 5.34, "oxygen_bond_angstrom": 2.444, "share_of_its_oxygens_on_Si": 0.32, "share_of_its_oxygens_on_Hf": 0.77}, "Zr": {"effective_coordination_number": 5.0, "oxygen_bond_angstrom": 2.051, "share_of_its_oxygens_on_Si": 0.62, "share_of_its_oxygens_on_Hf": 0.38}}, "Si_O_Si_bridges": 39, "oxygens_on_one_Si": 18, "O_O_bonds": 0}, "structure_from_the_learned_potentials": {"cell_angstrom": [10.5, 10.5, 30.0], "elements": "O Si O O O O Si O O O Si O O O Si O O Si O Si O Si O O O Si O Si Si O Si Si O O O O Si O O O O O Si O O O O O Si Si Si Si O O O O O O O O Si O O Si Si Si O O Si O Si O Hf O O O Hf Hf Hf O O O Hf Hf O O O Hf Hf O O Hf O O O O Hf O O Hf Hf Hf O O O O O O Hf O Hf O O O O O Hf O Hf Hf O Hf O Hf O O O O O O Hf O Hf O O O O O Hf Hf O O O O O O Zr O La O O O O La O La O O O O Zr Zr La O O Zr", "tags": "1010111101100101101110101000101111011100001000010010101001000001011011002222222111221221121211111221122211222111212121212121212122112212121112111111111111111111111111", "positions_angstrom": [[6.369, 8.476, 14.342], [9.276, 6.598, 9.053], [0.063, 1.329, 10.086], [2.996, 5.014, 5.336], [6.647, 1.826, 11.428], [0.219, 10.003, 11.925], [1.226, 8.495, 16.125], [9.681, 1.958, 12.456], [1.563, 6.036, 7.067], [8.766, 6.394, 10.574], [4.284, 2.714, 14.682], [9.256, 2.443, 7.621], [2.486, 1.594, 9.061], [8.48, 10.256, 14.236], [8.118, 1.306, 7.51], [8.436, 0.038, 10.936], [4.074, 5.968, 12.476], [5.619, 5.34, 8.607], [3.417, 10.24, 11.749], [1.273, 2.362, 9.837], [0.224, 9.373, 17.11], [3.418, 9.474, 7.59], [5.295, 5.305, 10.162], [8.483, 7.932, 8.535], [3.72, 8.222, 13.788], [4.455, 5.193, 6.039], [5.246, 6.572, 5.677], [1.819, 4.564, 6.404], [4.35, 9.621, 10.6], [4.248, 5.209, 7.697], [7.954, 8.695, 14.209], [1.861, 2.699, 12.918], [9.14, 5.379, 12.93], [7.408, 2.93, 13.745], [0.328, 7.123, 9.0], [6.713, 6.148, 12.208], [9.817, 0.734, 11.414], [1.986, 7.556, 12.25], [0.644, 3.569, 8.908], [4.739, 2.2, 7.753], [10.146, 8.079, 6.626], [4.772, 8.794, 7.014], [8.3, 6.488, 12.123], [6.522, 4.073, 8.088], [7.016, 1.912, 6.476], [3.622, 9.763, 9.193], [6.17, 6.789, 8.135], [5.875, 10.104, 10.42], [5.922, 2.996, 6.997], [5.887, 7.631, 6.762], [7.065, 0.675, 10.394], [8.675, 8.676, 7.109], [1.795, 1.224, 13.517], [8.685, 10.321, 7.158], [1.879, 2.854, 11.293], [0.257, 4.085, 6.301], [2.465, 3.141, 6.925], [7.468, 1.056, 16.659], [2.119, 8.528, 7.443], [7.323, 1.287, 8.924], [10.026, 3.853, 7.754], [3.101, 0.407, 6.857], [5.366, 3.873, 5.737], [5.418, 5.318, 11.761], [0.922, 7.451, 7.506], [6.204, 2.514, 12.792], [5.421, 3.827, 12.278], [9.201, 5.213, 8.154], [3.602, 7.538, 12.294], [4.482, 8.043, 11.054], [3.167, 1.871, 7.605], [7.318, 8.254, 6.272], [9.706, 2.419, 23.134], [8.351, 9.423, 24.595], [3.101, 5.919, 24.604], [8.351, 5.918, 24.596], [9.719, 5.918, 23.127], [7.05, 4.166, 24.234], [9.719, 9.42, 23.126], [9.611, 5.737, 20.93], [6.223, 0.292, 18.948], [7.135, 5.935, 20.065], [1.804, 7.668, 24.234], [7.056, 7.669, 24.226], [2.011, 9.276, 20.567], [8.293, 0.683, 22.644], [5.901, 2.421, 24.662], [0.325, 9.228, 19.31], [8.352, 7.5, 20.543], [3.043, 4.161, 22.653], [1.845, 5.421, 20.542], [1.796, 0.671, 24.242], [7.332, 4.991, 16.824], [4.547, 9.943, 20.904], [6.891, 2.421, 20.668], [0.988, 4.627, 18.001], [5.336, 1.15, 17.38], [0.649, 2.419, 24.664], [5.572, 4.166, 22.85], [8.197, 3.056, 17.025], [3.525, 4.149, 20.433], [4.467, 5.919, 23.132], [0.323, 4.166, 22.851], [5.911, 5.924, 24.654], [9.977, 1.622, 16.672], [9.665, 2.901, 20.986], [3.055, 7.671, 22.65], [5.571, 0.673, 22.85], [4.455, 2.42, 23.141], [3.655, 1.061, 18.564], [2.848, 0.719, 20.381], [4.246, 5.951, 21.086], [5.912, 9.418, 24.656], [0.81, 6.865, 16.103], [5.582, 7.671, 22.838], [1.011, 9.15, 14.69], [7.05, 0.672, 24.233], [7.025, 9.024, 20.689], [4.466, 9.421, 23.134], [9.039, 10.441, 16.113], [3.092, 2.422, 24.622], [2.589, 7.308, 20.614], [8.294, 4.16, 22.645], [7.906, 4.058, 20.574], [0.66, 5.922, 24.658], [8.594, 8.284, 15.696], [3.1, 9.422, 24.606], [4.227, 2.321, 21.037], [0.323, 0.673, 22.851], [3.042, 0.683, 22.655], [5.317, 4.839, 16.903], [8.96, 3.878, 18.737], [1.798, 4.166, 24.24], [8.343, 2.421, 24.613], [8.886, 8.045, 18.698], [0.334, 7.67, 22.841], [1.909, 2.875, 19.969], [8.306, 7.671, 22.64], [6.452, 0.468, 20.871], [0.326, 4.209, 19.96], [1.1, 7.385, 18.993], [0.659, 9.416, 24.657], [3.846, 4.627, 18.443], [6.113, 3.013, 17.648], [0.833, 3.833, 13.497], [3.774, 1.928, 16.018], [4.793, 8.226, 15.548], [5.137, 1.7, 13.727], [5.613, 8.435, 18.848], [5.189, 3.952, 15.166], [9.336, 3.98, 15.634], [5.529, 6.924, 16.883], [3.309, 5.652, 15.984], [1.968, 5.78, 14.104], [9.737, 9.134, 20.97], [1.674, 2.126, 17.48], [3.137, 3.401, 13.729], [3.643, 7.314, 18.966], [8.52, 7.896, 12.908], [2.768, 8.334, 16.581], [2.372, 6.179, 17.695], [1.822, 9.774, 12.931], [9.108, 6.373, 17.042], [1.088, 0.593, 19.126], [5.233, 9.713, 16.734], [9.268, 3.553, 13.67]]}, "structure_after_r2SCAN": {"cell_angstrom": [10.5, 10.5, 30.0], "elements": "O Si O O O O Si O O O Si O O O Si O O Si O Si O Si O O O Si O Si Si O Si Si O O O O Si O O O O O Si O O O O O Si Si Si Si O O O O O O O O Si O O Si Si Si O O Si O Si O Hf O O O Hf Hf Hf O O O Hf Hf O O O Hf Hf O O Hf O O O O Hf O O Hf Hf Hf O O O O O O Hf O Hf O O O O O Hf O Hf Hf O Hf O Hf O O O O O O Hf O Hf O O O O O Hf Hf O O O O O O Zr O La O O O O La O La O O O O Zr Zr La O O Zr", "tags": "1010111101100101101110101000101111011100001000010010101001000001011011002222222111221221121211111221122211222111212121212121212122112212121112111111111111111111111111", "positions_angstrom": [[6.44, 8.333, 14.271], [9.276, 6.598, 9.053], [0.058, 1.279, 10.008], [2.996, 5.014, 5.336], [6.708, 1.672, 11.435], [0.31, 9.88, 11.786], [1.304, 8.331, 16.047], [9.722, 1.794, 12.402], [1.563, 6.036, 7.067], [8.768, 6.341, 10.555], [4.307, 2.583, 14.611], [9.256, 2.443, 7.621], [2.486, 1.594, 9.061], [8.568, 10.096, 14.197], [8.118, 1.306, 7.51], [8.488, -0.097, 10.84], [4.124, 5.853, 12.444], [5.619, 5.34, 8.607], [3.506, 10.138, 11.746], [1.255, 2.335, 9.811], [0.335, 9.222, 17.041], [3.418, 9.474, 7.59], [5.309, 5.248, 10.157], [8.483, 7.932, 8.535], [3.784, 8.113, 13.709], [4.455, 5.193, 6.039], [5.246, 6.572, 5.677], [1.819, 4.564, 6.404], [4.402, 9.53, 10.56], [4.248, 5.209, 7.697], [8.029, 8.542, 14.185], [1.872, 2.584, 12.888], [9.137, 5.18, 12.852], [7.447, 2.714, 13.783], [0.328, 7.123, 9.0], [6.74, 6.075, 12.205], [9.868, 0.602, 11.323], [2.045, 7.435, 12.176], [0.644, 3.569, 8.908], [4.739, 2.2, 7.753], [10.146, 8.079, 6.626], [4.772, 8.794, 7.014], [8.333, 6.356, 12.108], [6.522, 4.073, 8.088], [7.016, 1.912, 6.476], [3.622, 9.763, 9.193], [6.17, 6.789, 8.135], [5.93, 9.984, 10.344], [5.922, 2.996, 6.997], [5.887, 7.631, 6.762], [7.109, 0.566, 10.353], [8.675, 8.676, 7.109], [1.802, 1.102, 13.476], [8.685, 10.321, 7.158], [1.857, 2.792, 11.274], [0.257, 4.085, 6.301], [2.465, 3.141, 6.925], [7.54, 0.871, 16.603], [2.119, 8.528, 7.443], [7.323, 1.287, 8.924], [10.026, 3.853, 7.754], [3.101, 0.407, 6.857], [5.366, 3.873, 5.737], [5.473, 5.208, 11.751], [0.922, 7.451, 7.506], [6.255, 2.369, 12.782], [5.535, 3.713, 12.249], [9.201, 5.213, 8.154], [3.659, 7.422, 12.225], [4.505, 7.937, 10.966], [3.167, 1.871, 7.605], [7.318, 8.254, 6.272], [9.833, 2.231, 23.038], [8.478, 9.235, 24.498], [3.227, 5.731, 24.508], [8.478, 5.73, 24.5], [9.846, 5.73, 23.031], [7.176, 3.978, 24.137], [9.846, 9.232, 23.029], [9.731, 5.563, 20.844], [6.306, 0.125, 18.845], [7.263, 5.779, 19.94], [1.931, 7.48, 24.138], [7.183, 7.481, 24.129], [2.132, 9.091, 20.475], [8.419, 0.495, 22.548], [6.028, 2.233, 24.566], [0.445, 9.051, 19.236], [8.469, 7.332, 20.456], [3.17, 3.973, 22.557], [1.972, 5.243, 20.449], [1.923, 0.483, 24.145], [7.413, 4.796, 16.715], [4.66, 9.75, 20.808], [7.034, 2.25, 20.564], [1.09, 4.454, 17.913], [5.408, 0.981, 17.29], [0.776, 2.231, 24.568], [5.698, 3.978, 22.753], [8.27, 2.875, 16.955], [3.643, 3.958, 20.336], [4.594, 5.731, 23.036], [0.45, 3.978, 22.755], [6.038, 5.736, 24.558], [10.052, 1.446, 16.617], [9.789, 2.726, 20.885], [3.182, 7.483, 22.554], [5.697, 0.485, 22.753], [4.581, 2.232, 23.045], [3.745, 0.882, 18.483], [2.95, 0.534, 20.295], [4.371, 5.756, 20.987], [6.039, 9.229, 24.559], [0.876, 6.707, 16.027], [5.708, 7.482, 22.742], [1.088, 8.967, 14.601], [7.176, 0.484, 24.137], [7.158, 8.874, 20.594], [4.593, 9.233, 23.037], [9.115, 10.266, 16.074], [3.219, 2.234, 24.526], [2.718, 7.126, 20.518], [8.42, 3.972, 22.549], [8.034, 3.889, 20.478], [0.786, 5.734, 24.562], [8.642, 8.124, 15.677], [3.227, 9.234, 24.51], [4.365, 2.128, 20.94], [0.45, 0.485, 22.754], [3.168, 0.495, 22.559], [5.401, 4.677, 16.814], [9.065, 3.726, 18.643], [1.925, 3.978, 24.144], [8.47, 2.233, 24.517], [8.998, 7.89, 18.616], [0.46, 7.482, 22.745], [2.026, 2.7, 19.894], [8.433, 7.483, 22.544], [6.542, 0.3, 20.764], [0.446, 4.042, 19.873], [1.217, 7.206, 18.92], [0.786, 9.228, 24.561], [3.936, 4.449, 18.343], [6.181, 2.847, 17.558], [0.857, 3.705, 13.506], [3.81, 1.797, 15.95], [4.862, 8.045, 15.464], [5.139, 1.558, 13.658], [5.741, 8.263, 18.741], [5.24, 3.803, 15.082], [9.418, 3.794, 15.58], [5.648, 6.762, 16.796], [3.406, 5.548, 15.881], [2.002, 5.677, 14.01], [9.867, 8.945, 20.894], [1.751, 1.948, 17.415], [3.172, 3.282, 13.659], [3.763, 7.132, 18.868], [8.64, 7.725, 12.92], [2.841, 8.173, 16.51], [2.472, 6.004, 17.612], [1.877, 9.658, 12.856], [9.182, 6.168, 17.0], [1.183, 0.423, 19.079], [5.275, 9.549, 16.634], [9.297, 3.371, 13.624]]}, "run_times": ["melt and quench of 2 cells with the learned potential PET-MAD, 64 runs (166 atoms): 2,901 to 5,282 s each on 4 vCPUs (AMD EPYC, Intel Xeon).", "r²SCAN relaxation, 128 runs (166 atoms): 140 to 1,942 s each on 16 vCPUs (AMD EPYC, Intel Xeon).", "HSE06 single point, 4 runs (166 atoms): 425 to 568 s each on 16 vCPUs (AMD EPYC)."]}